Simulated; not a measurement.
{"formula": "Mg5Zn4Al4", "space_group": "I4/m", "property": "relaxed structure and formation energy", "method": {"name": "r²SCAN", "program": "dft", "known_error": "On alloys and other crystals with few anions or none in our tests, it missed measured formation enthalpies by 0.05 eV per atom and volumes by 1.5% on average. Its competing phases and elements may have used any of our builds. Put on one zero, their energies agreed within 0.13 meV per atom in nine of ten, but about one magnetic run in fifty ended in another state."}, "notes": ["A learned potential took the relaxation's first steps, and DFT finished it. No distortion of lower symmetry was looked for, except any that an order of spins or orbitals brings, so the crystal may be unstable against one.", "The hull is built from a list of measured and predicted phases of these elements, in the same method. Most of those were relaxed by a learned potential and then loosely by DFT, which in a few left the potential's cell as it was.", "The states at the Fermi level are averaged over about 0.1 eV.", "A label such as Mg1 counts that element's sites, in the structure's order.", "The formation energy is relative to hcp Mg, hcp Zn and fcc Al.", "Our list of phases has no other structure of this formula, so none was compared."], "values": {"formation_energy_eV_per_atom": -0.031, "energy_above_hull_meV_per_atom": 54, "cohesive_energy_eV_per_atom": 2.25, "band_gap_eV": 0.0, "states_at_fermi_level_per_eV_per_atom": 0.35, "unenhanced_sommerfeld_coefficient_mJ_per_K2_per_mol_of_atoms": 0.82, "density_g_per_cm3": 3.47, "volume_Å3_per_atom": 18.09, "magnetic_order": "none", "dimensions_of_bonding": 3, "is_polar": false, "nearest_neighbours_Å": {"Zn–Al": 2.59, "Mg–Zn": 2.73}, "neighbours": {"Mg1": "4 Zn at 2.73 Å and 8 Mg at 3.30 Å [distorted cuboctahedron]", "Mg2": "5 Zn (2 at 2.81, 2 at 2.91 and 1 at 2.92 Å), 4 Al (2 at 3.09, 1 at 3.11 and 1 at 3.16 Å) and 4 Mg (2 at 3.30 and 2 at 3.41 Å)", "Zn": "3 Al (2 at 2.59 and 1 at 2.62 Å) and 6 Mg at 2.73 to 2.92 Å", "Al": "3 Zn (2 at 2.59 and 1 at 2.62 Å), 5 Al (4 at 2.84 and 1 at 2.88 Å) and 4 Mg (2 at 3.09, 1 at 3.11 and 1 at 3.16 Å) [cuboctahedron]"}, "shortest_distances_of_other_pairs_Å": {"Zn–Zn": 3.86}, "lowest_mixture_of_other_formulas": [{"formula": "MgAl2", "space_group": "P6_3/mmc", "share_of_atoms": 0.385, "formation_energy_eV_per_atom": -0.012, "structure_is_from": "the Materials Project"}, {"formula": "MgZn2", "space_group": "P6_3/mmc", "share_of_atoms": 0.308, "formation_energy_eV_per_atom": -0.165, "structure_is_from": "the Materials Project"}, {"formula": "Mg3Zn2Al", "space_group": "Fd-3m", "share_of_atoms": 0.308, "formation_energy_eV_per_atom": -0.094, "structure_is_by_analogy": true}], "energy_above_that_mixture_meV_per_atom": 54}, "structure": {"cell": {"a": 10.883, "c": 3.97}, "sites": [["Mg", "2a", 0, 0, 0], ["Mg", "8h", 0.2968, 0.3683, 0], ["Zn", "8h", 0.0594, 0.2439, 0], ["Al", "8h", 0.105, 0.5805, 0]], "relaxed_in": "r²SCAN", "before_relaxation": {"source": "a calculated one from the Alexandria database", "space_group": "I4/m", "cell": {"a": 11.031, "c": 3.99}, "sites": [["Mg", "2a", 0, 0, 0], ["Mg", "8h", 0.2955, 0.3682, 0], ["Zn", "8h", 0.0584, 0.242, 0], ["Al", "8h", 0.1038, 0.5803, 0]]}}, "notes_on_the_results": {"notes": ["No lower state came from starting with parallel spins."]}, "run_times": {"relaxation_and_ground_state": ["The learned potential PET-MAD, first guess at the structure, which DFT may not use (13 atoms): 12 s on 4 vCPUs (AMD EPYC).", "r²SCAN single point, 4 runs (13 atoms): from 11 s (160 k-points, light settings) to 17 s (160 k-points, spin-polarised, light settings) on 4 vCPUs (AMD EPYC), summing to 58 s.", "r²SCAN single point (13 atoms, 375 k-points): 7 s on 16 vCPUs (AMD EPYC).", "r²SCAN relaxation, 2 runs (13 atoms): 8 s (160 k-points, 5 steps) and 14 s (375 k-points, 6 steps) on 16 vCPUs (AMD EPYC).", "r²SCAN single point with band energies (13 atoms, 180 k-points, bands at 166 k-points): 14 s on 16 vCPUs (AMD EPYC).", "Together these used 16 vCPU-minutes."]}}